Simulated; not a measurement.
{"formula": "CsAuI3", "space_group": "I4/mmm", "property": "each d shell's own U and V, and the gap and moments with them", "method": {"name": "linear response for U and V, starting from the crystal as relaxed in r²SCAN+rVV10", "program": "dft", "settings": {"element": "Au"}, "run_in": "PBEsol+U+V", "as_run": ["The DFT code calculated U and V by linear response in PBEsol, without spin and with no atom moved, and repeated that until they were self-consistent."], "by_quantity": ["band gap: PBEsol with its own U and V"], "in_general": "U, the repulsion within a d shell, and V, that with the ligands' p shells, come from their occupations' response to shifted levels, self-consistently in PBEsol, on the ground state's structure and magnetic order. A U belongs to its functional and orbitals, here the 2+ ions'. Gaps missed measured ones by 0.7 eV on average. A 3d oxide's valence top can be falsely O p, as in LiCoO₂. The DFT code calculates the states, their responses and each U and V. Our own scripts take means, gaps and orbitals' shares from its outputs, and the middle of any V that it gives only as a range.", "caveats": ["U and V are calculated, but the orbitals on which they act were chosen here partly for giving gaps nearer to some measured ones, perhaps including this crystal's."]}, "notes": ["The DFT code calculated U and V by linear response in PBEsol, without spin and with no atom moved, and repeated that until they were self-consistent."], "values": {"mean_U_by_linear_response_in_eV": 7.55, "mean_V_to_the_ligands_by_linear_response_in_eV": 0.07, "band_gap_by_PBEsol+U+V_in_eV": 0.22, "largest_moment_of_an_atom_by_PBEsol+U+V_in_μB": 0, "d_share_of_the_valence-band_top_by_PBEsol+U+V_in_%": 12}, "structure": {"cell": {"a": 8.216, "c": 11.992}, "sites": [["Cs", "4d", 0, 0.5, 0.25], ["Au", "2a", 0, 0, 0], ["Au", "2b", 0, 0, 0.5], ["I", "4e", 0, 0, 0.2183], ["I", "8h", 0.2689, 0.2689, 0]], "relaxed_in": "r²SCAN+rVV10", "starting_structure": "a measured one from the Crystallography Open Database"}, "notes_on_the_results": {"notes": ["U: Au2 7.55 eV. V: Au–I 0.07 eV at 2.68 to 3.38 Å.", "The d shell is full on Au1, which gets no U, since a full shell barely responds. Where the same element also has open shells, the full ones' bonds keep a V, of −0.56 to 0.15 eV.", "Raising the d levels of one Au atom drives electrons out of its shell at 0.0864 per eV with the potential held, and at 0.0518 once the other electrons have responded. U is roughly the difference of those two rates' reciprocals.", "Occupations of the natural d orbitals, out of 1: Au2, 9.61 electrons, 0.98 × 4, 0.86 of each spin; Au1, 9.58 electrons, 0.98 × 3, 0.95, 0.89 of each spin.", "Band gap: U and V give 0.22 eV, the same U alone gives 0.18 eV, and plain PBEsol gives 0.42 eV. A U lowers any orbital that bonding has more than half filled, even a formally empty one, and so can narrow a gap.", "Within 0.3 eV of the k-mesh's band edges, the valence band is 81% I p and 12% Au d, and the conduction band 83% I p and 13% Au d. Here d is counted on the 2+ ions' orbitals."]}, "run_times": {"this_calculation": ["PBEsol+U+V self-consistent Hubbard parameters by DFPT with ground states and bands (10 atoms, 2×2×2 k-mesh, 1×1×1 q-mesh): 76 s on 16 vCPUs (AMD EPYC)."]}}